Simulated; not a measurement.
{"formula": "RbCaCdF6", "space_group": "Imma", "property": "Bader charges", "method": {"name": "r²SCAN, with Bader's analysis of the density", "program": "our DFT code", "known_error": "In our tests on over 100 crystals, our DFT code's and VASP's mean charges of an element differed by 0.01 e in the median, and by about 0.3 e at most, in perchlorates, where our DFT code's match a calculation with all the electrons."}, "notes": ["Sites are numbered by element in the order of the structure's list, and are given only where an element's atoms differ by 0.05 e or more.", "A Bader charge is not an oxidation state: in a salt it's usually smaller, and in an alloy it also counts how the atoms share the space.", "Our own script averages the atoms' charges, and gives any maximum of the density on a bond between two like atoms of a non-metal or metalloid to those atoms.", "The remaining notes are on the crystal's structure and ground state.", "r²SCAN can choose the wrong magnetic order, or give one to a crystal that really has none."], "caution": "The crystal's structure or ground state is in some doubt; see the notes after the results.", "values": {"mean_charges_e": {"Rb": 0.93, "Ca": 1.71, "Cd": 1.64, "F": -0.71}, "charges_of_unlike_sites_e": {"F1": -0.81, "F2": -0.84, "F3": -0.66}, "mean_basin_volumes_Å3": {"Rb": 27.1, "Ca": 12.0, "Cd": 13.4, "F": 16.3}}, "structure": {"cell": {"a": 7.439, "b": 7.8, "c": 10.462}, "sites": [["Rb", "4e", 0, 0.25, 0.6452], ["Ca", "4c", 0.25, 0.25, 0.25], ["Cd", "4a", 0, 0, 0], ["F", "4e", 0, 0.25, 0.1034], ["F", "4e", 0, 0.25, 0.3681], ["F", "16j", 0.1945, 0.0308, 0.861]], "relaxed_in": "r²SCAN", "starting_structure": "a calculated one from the Alexandria database"}, "ground_state": {"method": "r²SCAN", "program": "our DFT code", "energy_above_hull_meV_per_atom": 85, "magnetic_order": "antiferromagnetic"}, "notes_on_the_results": {"notes": ["The remaining notes are on the crystal's structure and ground state.", "Where a spin is spread over several atoms, as here, the gap in r²SCAN was typically about half of HSE06's in our tests."]}, "run_times": {"this_property": ["Our DFT code, r²SCAN single point with Bader charges (18 atoms, 5×5×5 k-mesh, spin-polarised): 36 s on 16 vCPUs (Intel Xeon)."]}}